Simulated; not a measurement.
{"formula": "Na3VO3S", "space_group": "R3c", "property": "lattice thermal conductivity", "of": {"temperature_K": 600}, "method": {"name": "the phonons' Boltzmann equation with three-phonon, four-phonon and isotope scattering, and wave-like tunnelling between branches, on forces from r²SCAN", "program": "The DFT code, phono3py 4.13 and FourPhonon 1.3, with our own scripts for the force constants", "known_error": "In our tests near 300 K, some in PBEsol, crystals that were too anharmonic for this method or had imaginary modes came out at 0.3 to 4 times the measured value."}, "notes": ["The crystal is taken as perfectly ordered, and any mixing of its elements on one kind of site, as in a solid solution, would usually lower the conductivity, and greatly if their masses differ widely.", "Wavevectors q are in the reciprocal axes of the conventional cell.", "The remaining notes are on the crystal's structure and ground state.", "In a chromate or an alkali metal's vanadate, the gap in r²SCAN can be too wide, as four were by 15 to 23% in our tests."], "caution": "Some of these results are doubtful; see the notes after them.", "values": {"conductivity_W_per_m_K": null}, "structure": {"cell": {"a": 8.51, "c": 12.164}, "sites": [["Na", "18b", -0.0003, 0.309, 0], ["V", "6a", 0, 0, 0.2176], ["O", "18b", 0.0002, 0.1888, 0.1742], ["S", "6a", 0, 0, 0.4009]], "relaxed_in": "r²SCAN", "starting_structure": "a calculated one from the Materials Project"}, "ground_state": {"method": "r²SCAN", "program": "dft", "energy_above_hull_meV_per_atom": 0, "magnetic_order": "none"}, "notes_on_the_results": {"notes": ["The conductivity isn't settled, since at 600 K the calculated widths of its phonons are on average 16.5% of their frequencies, counting none as over 100%, and we trust this perturbation theory only up to 8%. Without four-phonon scattering, whose calculated rates are unsure once they are so high, the mean width would be 8.0%. The fitted force constants give no imaginary phonon.", "The solution itself came to 0.81 W/(m K), as a mean over directions. That and the figures below may be far off, and count as no values. In our tests, crystals that were too anharmonic mostly came out at 0.4 to 0.9 times their measured conductivities, but CuI at 4 times. The force constants were fitted to the forces in 86 randomly displaced supercells, with Born charges found by perturbation theory with r²SCAN.", "By direction, the solution came to 0.78 W/(m K) in the plane of a and b, and 0.86 along c.", "The heat capacity is 2.45 MJ/(m³ K). In displacements as large as classical thermal motion's, the cubic forces are 26% of the harmonic ones. The strongest bonds set that figure, which says little of a loosely held atom. Over all the modes, most of which carry little heat, the phonons' widths are on average 16.5% of their frequencies, and would be 8.0% without four-phonon scattering. Four-phonon collisions make 32% of the scattering of those that carry the heat.", "Half of the heat is carried by phonons below 49 cm⁻¹, and nine tenths below 347, in a spectrum that reaches 911 and whose widest gap runs from 493 to 846. Half is carried by free paths of over 3.9 nm, in modes that hold 0.66% of the heat capacity. Half is carried by phonons that are faster than 2.6 km/s, and half by those that live longer than 1.3 ps. These medians follow whichever modes still carry the heat, so more scattering can raise them.", "By frequency, in steps of 50 cm⁻¹ from zero, the shares of the heat are 53, 26, 6, 3, 2, 0, 0, 1, 0 and 6%, with 4% above 500. By branch, counted from the lowest at each wavevector, the first 6 carry 23, 32, 21, 2, 1 and 1%, and the other 42 together 20%.", "These are the 8 modes with the largest shares of the heat on this mesh of 375 wavevectors, each with its number of equivalent wavevectors, its frequency, speed and lifetime, and their joint share: branch 2 at q = (1/5, 0, 0), ×6, 27 cm⁻¹, 3.1 km/s, 4.0 ps, 5.8%; branch 3 at q = (1/5, 0, 0), ×6, 42 cm⁻¹, 4.6 km/s, 1.6 ps, 5.1%; branch 1 at q = (1/5, 0, 0), ×6, 22 cm⁻¹, 2.5 km/s, 3.7 ps, 3.6%; branch 3 at q = (1/5, 0, 1/5), ×6, 55 cm⁻¹, 4.8 km/s, 1.3 ps, 3.5%; branch 3 at q = (0, 1/5, 1/5), ×6, 49 cm⁻¹, 4.5 km/s, 1.3 ps, 3.1%; branch 3 at q = (0, 0, 1/5), ×2, 29 cm⁻¹, 5.1 km/s, 4.2 ps, 3.0%; branch 2 at q = (1/5, 0, 1/5), ×6, 25 cm⁻¹, 2.4 km/s, 4.3 ps, 3.0%; branch 1 at q = (0, 1/5, 1/5), ×6, 28 cm⁻¹, 3.0 km/s, 2.7 ps, 2.9%. The modes nearest Γ also stand for the longer waves that the mesh misses, so their shares, and those of the lowest frequencies, depend on the mesh. The four-phonon rates are sampled at random, so the lifetime and share of a mode that is scattered mostly that way can be far off.", "It would be 48% higher without four-phonon scattering, the same with one isotope of each element, and the same by relaxation times, which treat every collision as resisting the flow. Tunnelling between modes gives 56% of it, or 0.45 W/(m K), which is left out of the shares of the heat above. Our own correction for the longest sound waves, which phono3py's mesh samples poorly, gives 7% of the conductivity. In grains of 100 nm, whose walls scatter every phonon, it is 0.79 W/(m K), or 98% as much. That includes 0.45 W/(m K) of tunnelling, which was calculated again with the walls' scattering added to the modes' widths. Of the heat in those grains, tunnelling aside, half is carried below 49 cm⁻¹ and nine tenths below 364, and the lowest three branches carry 75%. With tunnelling, the conductivity within such a grain is 0.77 W/(m K) along a, 0.77 along b and 0.82 along c. Tunnelling isn't calculated again for the mean values without four-phonon scattering and with one isotope of each element, but is held at 0.45 W/(m K).", "By the fitted force constants, the lowest optical mode at Γ is 89 cm⁻¹, with 31% of its kinetic energy on V, 29% on O, 24% on Na and 17% on S; and the lowest mode of the waves that double the cell, at q = (1/2, 0, 1/2), is 53 cm⁻¹, with 33% of its kinetic energy on Na, 26% on V, 23% on O and 17% on S. A mode can be low because its atoms are heavy, so these shares needn't show which atom is held most loosely.", "At 600 K its phonons are strongly damped. Heat then also shifts their frequencies, which is left out, and can change the value by a third or more. The widths and the four-phonon share may be too high, and the conductivity too low, since the crystal has stiff bonds, with phonons up to 911 cm⁻¹, and where such bonds swing, as in a molecular ion, this method can overstate four-phonon scattering.", "A separate calculation of its harmonic spectrum, by frozen waves, found no imaginary mode at its own wavevectors."]}, "run_times": {"this_property": ["Drawing of randomly displaced supercells: 3 s on 4 vCPUs (Intel Xeon).", "r²SCAN single point, 78 runs: from 5 s (48 atoms, 2×2×2 k-mesh) to 15 s (80 atoms, 2×2×2 k-mesh) on 16 vCPUs (AMD EPYC), summing to 12 min.", "r²SCAN single point, 12 runs: from 13 s (48 atoms, 4 k-points) to 19 s (80 atoms, 2 k-points) on 4 vCPUs (AMD EPYC), summing to 3.3 min.", "r²SCAN DFPT permittivity and Born charges with their ground state (16 atoms, 50 k-points, further k-points of its own for the field's response): 11 s on 16 vCPUs (AMD EPYC).", "phono3py and FourPhonon, phonon Boltzmann transport with three-phonon scattering and randomly sampled four-phonon processes, after a fit of force constants to given forces (16 atoms, 375 three-phonon q-points): 2.6 min on 16 vCPUs (AMD EPYC).", "Together these used 4.3 vCPU-hours."]}}